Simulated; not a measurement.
{"material": "BeAu on GaN(10-10)", "family": "contacts to nitride semiconductors", "design": {"semiconductor": "GaN", "face": "(10-10)", "contact": "BeAu"}, "name": "BeAu on GaN(10-10)", "semiconductor": "GaN", "semiconductor_face": "(10-10)", "contact": "BeAu", "contact_structure": "relaxed from COD 1510595", "contact_space_group": "P2_13", "spin": "none, so any magnetic order is left out", "terminating_element": null, "segregated_element": null, "method": "Periodic cells of alternating semiconductor and contact, each with two interfaces and its own orientation of the contact, which takes the strain. The learned potential PET-MAD chose each cell's endings and arrangement. Our DFT code then relaxed all but the semiconductor's middle in r²SCAN (PAW, 480 eV). A barrier joins r²SCAN's Fermi level to the bulk's HSE06 band edges through the electrostatic potential in that middle, with spin–orbit coupling in the valence edge. It and the interface energy are means of the cell's two interfaces. The interface energy is against the bulk semiconductor and the strained contact, whose strain energy is the learned potential's, at the chemical potentials given, which are in the middle of any range that is left free, and against the pure element for any added atoms. That with no reservoir has each cell at the potentials that favour it least, of those that the two crystals allow. A relaxation has settled once its forces are under 0.12 eV/Å and the next step promises under 0.03 eV, or once they are under 0.35 eV/Å and two steps have gained under 0.03 eV.", "check_against_measurements": {"summary": "This method failed its comparison with measurements on such contacts. Against published electron barriers of 13 contacts on GaN and AlN, it was 1.16 eV off (root mean square), though studies of n-type and p-type layers differ by more than that among themselves. Within one study, the difference between two contacts was 1.00 eV off, which is worse than the 0.42 eV of predicting none. AlGaN₂, BN, most compounds and interface energies are unchecked. That comparison came before the search was made to favour stoichiometric faces, and a rerun of most of its cases was still worse than predicting none. The calculated gaps of GaN and AlN are 3.15 and 5.61 eV, against a measured 3.43 (Liu et al., MRS Proceedings) and 6.02 (Physical Review B 82, 075208, 2010). So these values are this method's, and aren't known to be a real contact's.", "properties": {}}, "notes": ["with one cell, the barrier is that of the arrangement found, and another search could give a different one", "every interface is clean and at 0 K; the search lets the outer 3 to 4 Å of each crystal mix, which for a reactive metal can take up most or all of the contact, as that may be only 11 Å thick", "the search is short and can miss the lowest arrangement, and the barriers have no image lowering or band bending", "the k-mesh is shifted to leave out the zone's centre, so states at a band's very edge aren't sampled; a negative barrier means that the Fermi level lies in the band, and its size is rough", "VASP supplied the band edges' small steps from the k-mesh to the true extrema, and the spin–orbit shift", "in choosing the cells, any more or less N than a stoichiometric face has was priced at whichever end of the semiconductor's range of chemical potentials favours it least"], "electron_barrier_eV": 1.2, "hole_barrier_eV": 1.96, "hse06_band_gap_eV": 3.15, "interface_energy_J_per_m2": 0.54, "interface_energy_with_no_reservoir_J_per_m2": 0.62, "values_are": "means over the cells", "cells_without_a_result": 0, "barrier_standard_error_eV": 0.27, "barrier_standard_error_is": "from the 0.27 eV by which such a contact's cells usually scatter", "chemical_potentials_against_the_elements_eV": {"Ga": -0.65, "N": -0.65, "Be": -0.13, "Au": -0.13}, "cells": [{"contact_face": "(100)", "contact_strains_percent": [4.5, -3.8], "area_angstrom2": 66.2, "formula": "Au42Be42Ga64N65", "electron_barrier_eV": 1.2, "hole_barrier_eV": 1.96, "interface_energy_J_per_m2": 0.54, "rough_electron_barriers_at_the_semiconductors_upper_and_lower_faces_from_the_field_in_its_middle_eV": [1.35, 1.04], "k_mesh": [4, 4, 1], "largest_force_eV_per_angstrom": 0.053, "relaxation_settled": true, "thickest_mixed_layer_angstrom": 0.3, "contact_atoms": 84, "contact_atoms_over_3.6_angstrom_from_the_semiconductors": 59, "structure_from_the_learned_potential": {"lattice_angstrom": [[-6.377, 0.0, 0.0], [-3.188, -10.388, 0.0], [-0.233, -3.491, 39.675]], "species": ["Be", "Be", "Be", "Au", "Au", "Au", "Au", "Au", "Au", "Be", "Be", "Be", "Be", "Au", "Au", "Be", "Au", "Au", "Au", "Au", "Au", "Be", "Be", "Be", "Be", "Ga", "N", "Ga", "Ga", "Ga", "N", "N", "N", "N", "N", "Ga", "N", "N", "Ga", "Ga", "Ga", "Ga", "Ga", "Ga", "N", "Ga", "N", "N", "N", "N", "N", "N", "N", "Ga", "Ga", "Ga", "Ga", "Ga", "N", "Ga", "N", "Ga", "N", "Ga", "N", "Ga", "N", "Ga", "N", "Ga", "N", "Ga", "N", "Ga", "N", "Ga", "N", "Ga", "N", "Ga", "N", "Ga", "N", "Ga", "N", "Ga", "N", "Ga", "N", "Ga", "N", "Ga", "N", "Ga", "N", "Ga", "N", "Ga", "N", "Ga", "N", "Ga", "N", "Ga", "N", "Ga", "N", "Ga", "N", "Ga", "N", "Ga", "N", "Ga", "N", "Ga", "N", "Ga", "N", "Ga", "N", "Ga", "Ga", "Ga", "Ga", "N", "N", "N", "N", "N", "N", "Ga", "Ga", "N", "N", "Ga", "Ga", "Ga", "Ga", "N", "N", "Ga", "Ga", "N", "N", "Ga", "N", "N", "Ga", "N", "N", "Ga", "Ga", "Be", "Be", "Be", "Be", "N", "Au", "Au", "Be", "Au", "Be", "Au", "Au", "Au", "Au", "Be", "Be", "Be", "Au", "Be", "Au", "Be", "Au", "Au", "Be", "Au", "Au", "Au", "Be", "Be", "Be", "Au", "Au", "Au", "Be", "Be", "Be", "Au", "Au", "Au", "Be", "Be", "Be", "Au", "Au", "Au", "Be", "Be", "Be", "Au", "Au", "Au", "Be", "Be", "Be", "Au", "Au", "Au", "Be", "Be", "Be"], "cartesian_positions_angstrom": [[-6.152, -7.246, -15.957], [-6.097, -0.23, -15.83], [-2.942, -3.66, -15.779], [-5.077, -2.472, -15.744], [-1.896, -5.894, -15.744], [-5.094, -9.476, -15.736], [-4.778, -5.309, -15.144], [-7.973, -8.754, -15.056], [-1.361, -1.848, -14.964], [-3.74, -7.602, -15.126], [-6.843, -4.051, -14.932], [-3.734, -0.585, -14.922], [-6.901, -6.021, -13.705], [-5.735, -7.911, -13.383], [-3.582, -2.332, -13.323], [-3.332, -8.92, -13.124], [-2.95, -6.62, -13.098], [-1.712, -0.149, -12.731], [-1.615, -4.192, -12.721], [-7.819, -10.049, -12.572], [-5.12, -4.611, -12.495], [-7.772, -7.772, -11.728], [-4.723, -7.066, -11.604], [-1.822, -2.203, -11.583], [-4.776, -2.534, -11.468], [-7.974, -5.199, -10.22], [-7.909, -7.179, -10.205], [-1.588, 0.005, -10.153], [-4.783, -0.018, -10.116], [-4.801, -5.121, -10.049], [-4.746, -7.095, -10.038], [-1.628, -1.957, -10.033], [-4.822, -1.979, -10.008], [-6.363, -9.745, -9.216], [-3.192, -9.74, -9.223], [-3.135, -7.784, -9.231], [-3.162, -4.559, -9.201], [-6.433, -4.56, -9.18], [-6.349, -7.787, -9.207], [-6.428, -2.615, -9.142], [-3.2, -2.612, -9.127], [-6.382, 0.001, -7.357], [-3.182, 0.0, -7.353], [-3.178, -5.212, -7.347], [-3.164, -7.165, -7.38], [-6.395, -5.211, -7.337], [-6.373, -7.163, -7.365], [-6.393, -1.956, -7.328], [-3.196, -1.957, -7.321], [-4.785, -4.561, -6.453], [-7.97, -9.752, -6.451], [-4.78, -9.744, -6.445], [-1.601, -4.555, -6.428], [-4.769, -7.789, -6.448], [-7.961, -7.798, -6.435], [-4.794, -2.601, -6.419], [-1.602, -2.598, -6.407], [-1.595, -5.199, -4.586], [-7.97, -7.153, -4.604], [-4.782, -5.195, -4.596], [-4.78, -7.15, -4.61], [-7.971, -10.388, -4.596], [-4.785, -1.955, -4.595], [-4.782, -10.383, -4.594], [-1.596, -1.95, -4.588], [-3.188, -7.789, -3.682], [-3.188, -9.746, -3.682], [-6.377, -7.789, -3.682], [-6.377, -9.746, -3.682], [-6.377, -2.595, -3.682], [-6.377, -4.552, -3.682], [-3.188, -2.595, -3.682], [-3.188, -4.552, -3.682], [-6.377, -5.192, -1.841], [-6.377, -7.148, -1.841], [-3.188, -5.192, -1.841], [-3.188, -7.148, -1.841], [-6.377, -10.386, -1.841], [-3.188, -1.955, -1.841], [-3.188, -10.386, -1.841], [-6.377, -1.955, -1.841], [-7.971, -7.789, -0.92], [-7.971, -9.746, -0.92], [-4.783, -7.789, -0.92], [-4.783, -9.746, -0.92], [-4.783, -2.595, -0.92], [-4.783, -4.552, -0.92], [-1.594, -2.595, -0.92], [-1.594, -4.552, -0.92], [-4.783, -5.192, 0.92], [-4.783, -7.148, 0.92], [-1.594, -5.192, 0.92], [-7.971, -7.148, 0.92], [-4.783, -10.386, 0.92], [-1.594, -1.955, 0.92], [-7.971, -10.386, 0.92], [-4.783, -1.955, 0.92], [-6.377, -7.789, 1.841], [-6.377, -9.746, 1.841], [-3.188, -7.789, 1.841], [-3.188, -9.746, 1.841], [-3.188, -2.595, 1.841], [-3.188, -4.552, 1.841], [-6.377, -2.595, 1.841], [-6.377, -4.552, 1.841], [-3.188, -5.192, 3.682], [-3.188, -7.148, 3.682], [-6.377, -5.192, 3.682], [-6.377, -7.148, 3.682], [-3.188, -10.386, 3.682], [-6.377, -1.955, 3.682], [-6.377, -10.386, 3.682], [-3.188, -1.955, 3.682], [-4.781, -7.788, 4.599], [-4.782, -9.743, 4.601], [-7.971, -7.789, 4.596], [-7.972, -9.744, 4.603], [-1.594, -2.594, 4.59], [-1.594, -4.55, 4.598], [-4.783, -2.595, 4.589], [-4.783, -4.55, 4.598], [-4.783, -5.194, 6.427], [-7.968, -5.192, 6.428], [-1.589, 0.007, 6.434], [-4.783, 0.008, 6.438], [-4.791, -1.949, 6.43], [-1.601, -1.951, 6.432], [-7.969, -7.146, 6.443], [-4.775, -7.148, 6.451], [-6.374, -4.55, 7.349], [-3.188, -4.553, 7.342], [-3.199, -2.594, 7.33], [-6.383, -2.592, 7.335], [-6.371, -9.74, 7.352], [-3.188, -9.742, 7.37], [-6.376, -7.786, 7.355], [-3.178, -7.788, 7.368], [-6.372, -5.196, 9.181], [-3.181, -5.194, 9.168], [-6.399, -1.935, 9.174], [-3.219, -1.938, 9.169], [-3.179, 0.021, 9.181], [-6.368, 0.025, 9.212], [-6.375, -7.145, 9.202], [-3.163, -7.148, 9.23], [-1.614, -2.568, 10.058], [-1.59, -4.522, 10.054], [-4.773, -4.525, 10.079], [-4.813, -2.57, 10.1], [-7.946, -9.75, 10.126], [-4.785, -9.734, 10.132], [-4.778, -7.768, 10.135], [-7.943, -7.79, 10.208], [-4.734, -5.089, 11.558], [-4.672, -0.11, 11.572], [-1.628, -4.901, 11.59], [-4.81, -10.074, 11.71], [-4.917, -1.722, 11.845], [-2.125, -2.012, 12.476], [-4.855, -7.161, 12.605], [-6.268, -1.276, 12.635], [-7.769, -6.977, 12.669], [-4.622, -2.756, 13.051], [-2.962, -9.286, 13.137], [-3.225, -4.719, 13.322], [-6.236, -4.536, 13.288], [-6.541, -9.652, 13.414], [-1.408, -0.329, 14.075], [-7.229, -2.673, 14.358], [-3.133, -7.014, 14.409], [-3.152, -2.435, 15.075], [-5.39, -6.2, 14.85], [-5.758, -0.978, 15.171], [-7.279, -7.962, 15.059], [-7.69, -5.645, 15.359], [-4.773, -8.51, 15.33], [-5.278, -3.523, 15.3], [-7.009, -9.764, 16.647], [-3.821, -6.182, 16.653], [-7.186, -2.99, 16.741], [-2.98, -1.56, 17.178], [-2.783, -8.725, 16.719], [-6.044, -5.197, 16.978], [-4.341, -10.462, 17.558], [-7.65, -7.068, 17.747], [-4.398, -3.485, 17.58], [-5.323, -1.132, 17.668], [-5.351, -8.097, 17.642], [-2.165, -4.706, 17.746], [-8.547, -9.424, 19.12], [-5.324, -5.956, 19.111], [-2.126, -2.484, 19.169], [-3.102, -0.074, 19.079], [-3.138, -7.026, 19.204], [-6.287, -3.593, 19.133], [-4.737, -1.82, 19.993], [-4.766, -8.71, 19.965], [-1.543, -5.252, 20.059], [-6.99, -7.702, 20.029], [-3.792, -4.23, 20.021], [-0.577, -0.768, 19.96], [-6.95, -9.829, 21.464], [-3.752, -6.347, 21.506], [-6.927, -2.895, 21.514], [-2.765, -1.793, 21.514], [-2.774, -8.691, 21.475], [-5.947, -5.264, 21.522], [-4.318, -10.468, 22.278], [-7.533, -7.035, 22.365], [-4.313, -3.585, 22.341], [-5.303, -1.096, 22.321], [-5.307, -8.018, 22.278], [-2.069, -4.589, 22.42]]}, "structure_relaxed_in_r2scan": {"lattice_angstrom": [[-6.377, 0.0, 0.0], [-3.188, -10.388, 0.0], [-0.257, -3.543, 39.602]], "species": ["Be", "Be", "Be", "Au", "Au", "Au", "Au", "Au", "Au", "Be", "Be", "Be", "Be", "Au", "Au", "Be", "Au", "Au", "Au", "Au", "Au", "Be", "Be", "Be", "Be", "Ga", "N", "Ga", "Ga", "Ga", "N", "N", "N", "N", "N", "Ga", "N", "N", "Ga", "Ga", "Ga", "Ga", "Ga", "Ga", "N", "Ga", "N", "N", "N", "N", "N", "N", "N", "Ga", "Ga", "Ga", "Ga", "Ga", "N", "Ga", "N", "Ga", "N", "Ga", "N", "Ga", "N", "Ga", "N", "Ga", "N", "Ga", "N", "Ga", "N", "Ga", "N", "Ga", "N", "Ga", "N", "Ga", "N", "Ga", "N", "Ga", "N", "Ga", "N", "Ga", "N", "Ga", "N", "Ga", "N", "Ga", "N", "Ga", "N", "Ga", "N", "Ga", "N", "Ga", "N", "Ga", "N", "Ga", "N", "Ga", "N", "Ga", "N", "Ga", "N", "Ga", "N", "Ga", "N", "Ga", "N", "Ga", "Ga", "Ga", "Ga", "N", "N", "N", "N", "N", "N", "Ga", "Ga", "N", "N", "Ga", "Ga", "Ga", "Ga", "N", "N", "Ga", "Ga", "N", "N", "Ga", "N", "N", "Ga", "N", "N", "Ga", "Ga", "Be", "Be", "Be", "Be", "N", "Au", "Au", "Be", "Au", "Be", "Au", "Au", "Au", "Au", "Be", "Be", "Be", "Au", "Be", "Au", "Be", "Au", "Au", "Be", "Au", "Au", "Au", "Be", "Be", "Be", "Au", "Au", "Au", "Be", "Be", "Be", "Au", "Au", "Au", "Be", "Be", "Be", "Au", "Au", "Au", "Be", "Be", "Be", "Au", "Au", "Au", "Be", "Be", "Be", "Au", "Au", "Au", "Be", "Be", "Be"], "cartesian_positions_angstrom": [[-6.15, -7.311, -15.923], [-6.056, -0.285, -15.862], [-2.91, -3.683, -15.737], [-5.033, -2.463, -15.734], [-1.892, -5.916, -15.738], [-5.036, -9.51, -15.65], [-4.827, -5.263, -15.157], [-8.021, -8.768, -15.033], [-1.314, -1.851, -14.923], [-3.781, -7.55, -15.099], [-6.869, -4.063, -14.917], [-3.748, -0.562, -14.926], [-6.971, -6.076, -13.683], [-5.785, -7.907, -13.386], [-3.514, -2.302, -13.328], [-3.304, -8.848, -13.173], [-2.987, -6.538, -13.085], [-1.724, -0.057, -12.682], [-1.566, -4.174, -12.652], [-7.9, -10.135, -12.578], [-5.128, -4.52, -12.49], [-7.757, -7.742, -11.776], [-4.731, -7.115, -11.623], [-1.829, -2.162, -11.568], [-4.743, -2.393, -11.485], [-7.961, -5.206, -10.229], [-7.904, -7.18, -10.215], [-1.594, 0.019, -10.133], [-4.791, -0.0, -10.12], [-4.8, -5.118, -10.071], [-4.751, -7.092, -10.054], [-1.62, -1.939, -10.016], [-4.819, -1.966, -9.98], [-6.37, -9.734, -9.207], [-3.196, -9.726, -9.214], [-3.129, -7.771, -9.246], [-3.158, -4.558, -9.218], [-6.425, -4.558, -9.181], [-6.354, -7.78, -9.21], [-6.423, -2.614, -9.14], [-3.198, -2.61, -9.129], [-6.382, 0.002, -7.362], [-3.184, 0.002, -7.357], [-3.176, -5.209, -7.363], [-3.163, -7.158, -7.383], [-6.392, -5.208, -7.345], [-6.373, -7.158, -7.362], [-6.392, -1.952, -7.321], [-3.194, -1.954, -7.316], [-4.781, -4.559, -6.455], [-7.972, -9.751, -6.448], [-4.781, -9.743, -6.442], [-1.6, -4.554, -6.431], [-4.768, -7.788, -6.455], [-7.963, -7.797, -6.44], [-4.793, -2.599, -6.422], [-1.601, -2.598, -6.41], [-1.596, -5.198, -4.592], [-7.97, -7.153, -4.603], [-4.782, -5.195, -4.602], [-4.78, -7.151, -4.612], [-7.972, -10.387, -4.599], [-4.784, -1.955, -4.592], [-4.782, -10.383, -4.597], [-1.596, -1.95, -4.586], [-3.188, -7.789, -3.682], [-3.188, -9.746, -3.682], [-6.377, -7.789, -3.682], [-6.377, -9.746, -3.682], [-6.377, -2.595, -3.682], [-6.377, -4.552, -3.682], [-3.188, -2.595, -3.682], [-3.188, -4.552, -3.682], [-6.377, -5.192, -1.841], [-6.377, -7.148, -1.841], [-3.188, -5.192, -1.841], [-3.188, -7.148, -1.841], [-6.377, -10.386, -1.841], [-3.188, -1.955, -1.841], [-3.188, -10.386, -1.841], [-6.377, -1.955, -1.841], [-7.971, -7.789, -0.92], [-7.971, -9.746, -0.92], [-4.783, -7.789, -0.92], [-4.783, -9.746, -0.92], [-4.783, -2.595, -0.92], [-4.783, -4.552, -0.92], [-1.594, -2.595, -0.92], [-1.594, -4.552, -0.92], [-4.783, -5.192, 0.92], [-4.783, -7.148, 0.92], [-1.594, -5.192, 0.92], [-7.971, -7.148, 0.92], [-4.783, -10.386, 0.92], [-1.594, -1.955, 0.92], [-7.971, -10.386, 0.92], [-4.783, -1.955, 0.92], [-6.377, -7.789, 1.841], [-6.377, -9.746, 1.841], [-3.188, -7.789, 1.841], [-3.188, -9.746, 1.841], [-3.188, -2.595, 1.841], [-3.188, -4.552, 1.841], [-6.377, -2.595, 1.841], [-6.377, -4.552, 1.841], [-3.188, -5.192, 3.682], [-3.188, -7.148, 3.682], [-6.377, -5.192, 3.682], [-6.377, -7.148, 3.682], [-3.188, -10.386, 3.682], [-6.377, -1.955, 3.682], [-6.377, -10.386, 3.682], [-3.188, -1.955, 3.682], [-4.781, -7.79, 4.604], [-4.781, -9.745, 4.598], [-7.971, -7.791, 4.602], [-7.971, -9.746, 4.6], [-1.595, -2.596, 4.595], [-1.594, -4.552, 4.596], [-4.784, -2.596, 4.595], [-4.782, -4.552, 4.595], [-4.78, -5.196, 6.431], [-7.967, -5.194, 6.432], [-1.589, 0.004, 6.439], [-4.78, 0.004, 6.442], [-4.79, -1.953, 6.432], [-1.603, -1.953, 6.43], [-7.967, -7.149, 6.443], [-4.774, -7.15, 6.45], [-6.371, -4.552, 7.343], [-3.187, -4.553, 7.344], [-3.197, -2.596, 7.342], [-6.388, -2.596, 7.342], [-6.369, -9.744, 7.352], [-3.185, -9.742, 7.361], [-6.374, -7.792, 7.364], [-3.177, -7.79, 7.377], [-6.37, -5.201, 9.178], [-3.175, -5.192, 9.179], [-6.404, -1.938, 9.17], [-3.224, -1.942, 9.175], [-3.174, 0.016, 9.195], [-6.363, 0.022, 9.208], [-6.373, -7.149, 9.203], [-3.159, -7.146, 9.232], [-1.619, -2.553, 10.084], [-1.578, -4.508, 10.046], [-4.775, -4.537, 10.094], [-4.823, -2.577, 10.102], [-7.944, -9.752, 10.12], [-4.774, -9.739, 10.127], [-4.774, -7.77, 10.152], [-7.942, -7.796, 10.207], [-4.74, -5.15, 11.554], [-4.729, -0.11, 11.57], [-1.605, -4.826, 11.59], [-4.732, -10.061, 11.714], [-4.934, -1.725, 11.833], [-2.189, -1.969, 12.487], [-4.869, -7.226, 12.625], [-6.287, -1.278, 12.64], [-7.786, -6.946, 12.644], [-4.654, -2.756, 13.049], [-2.926, -9.287, 13.188], [-3.187, -4.672, 13.303], [-6.186, -4.592, 13.359], [-6.542, -9.657, 13.445], [-1.418, -0.337, 14.105], [-7.288, -2.71, 14.346], [-3.138, -7.025, 14.415], [-3.185, -2.44, 15.077], [-5.429, -6.261, 14.908], [-5.789, -1.002, 15.175], [-7.397, -7.98, 14.985], [-7.729, -5.654, 15.378], [-4.772, -8.54, 15.338], [-5.34, -3.493, 15.289], [-7.053, -9.765, 16.616], [-3.839, -6.205, 16.676], [-7.207, -2.995, 16.765], [-2.996, -1.545, 17.174], [-2.814, -8.689, 16.69], [-6.083, -5.185, 17.009], [-4.357, -10.468, 17.543], [-7.631, -7.09, 17.737], [-4.385, -3.508, 17.532], [-5.344, -1.134, 17.643], [-5.363, -8.107, 17.646], [-2.189, -4.742, 17.732], [-8.54, -9.419, 19.101], [-5.319, -5.952, 19.138], [-2.161, -2.502, 19.176], [-3.086, -0.117, 19.089], [-3.097, -7.026, 19.232], [-6.269, -3.613, 19.135], [-4.76, -1.777, 19.934], [-4.762, -8.693, 19.923], [-1.566, -5.209, 20.024], [-6.983, -7.693, 19.988], [-3.822, -4.216, 19.956], [-0.604, -0.764, 19.891], [-6.943, -9.788, 21.439], [-3.727, -6.301, 21.506], [-6.911, -2.837, 21.494], [-2.808, -1.723, 21.536], [-2.792, -8.613, 21.478], [-5.965, -5.174, 21.517], [-4.288, -10.474, 22.21], [-7.487, -7.058, 22.307], [-4.241, -3.561, 22.271], [-5.245, -1.117, 22.287], [-5.248, -8.008, 22.21], [-1.961, -4.59, 22.423]]}}], "notes_on_the_results": {"notes": ["the search could add or remove atoms at the chemical potentials given, as if from a reservoir, and the interface energy includes what that gained; had the two crystals been their only source, with pure elements left over, the same cells would give 0.62 J/m², or less if those elements reacted in turn"]}, "run_times": ["structure search with the learned potential PET-MAD (213 atoms): 1,266 s on 16 vCPUs (AMD EPYC).", "r²SCAN relaxation in our DFT code (213 atoms): 288 s on 16 vCPUs (AMD EPYC).", "r²SCAN single point in our DFT code (213 atoms): 2,932 s on 16 vCPUs (AMD EPYC)."]}